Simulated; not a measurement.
{"formula": "MgZnSeS", "space_group": "R3m", "property": "point defect", "of": {"defect": "S on Se's site"}, "method": {"name": "DD-RSH-CAM supercell at one k-point, with the atoms held where r²SCAN left them after a search in PBEsol, and corrected for its size", "program": "VASP 6.6.1, with our DFT code for the band gap and the permittivities, and pydefect 0.10.1 for the correction"}, "notes": ["Charges from +2 to −2 were calculated, in a supercell of 48 atoms whose images lie 10.6 Å apart. There, at one mean-value k-point, away from Γ, VASP relaxed 17 defect structures with PBEsol, and then, with r²SCAN, the best at each charge that the defect held. A relaxation stops, often at its first step in the second functional, once it is predicted to gain under 4 meV more in the first or 8 meV in the second, and that gain is counted. One that runs out of steps may have up to 50 meV left. The size correction (after Kumagai and Oba) uses a static permittivity of 7.6 to 7.9 by axis.", "An electron that might trap itself beside it wasn't sought. Only the nearest neighbours are listed, so longer bonds may be left out.", "The remaining notes are on the crystal's structure and ground state.", "The gap in r²SCAN is typically 20 to 30% too narrow, by our tests."], "values": {"host_band_gap_eV": 3.86, "stable_charges": [0], "transition_levels": []}, "structure": {"cell": {"a": 4.011, "c": 19.619}, "sites": [["Mg", "3a", 0, 0, 0], ["Zn", "3a", 0, 0, 0.4923], ["Se", "3a", 0, 0, 0.8683], ["S", "3a", 0, 0, 0.3731]], "relaxed_in": "r²SCAN", "starting_structure": "a calculated one from the Alexandria database"}, "ground_state": {"method": "r²SCAN", "program": "our DFT code", "energy_above_hull_meV_per_atom": 26, "magnetic_order": "none"}, "notes_on_the_results": {"notes": ["VASP then ran DD-RSH-CAM on two of the defect's structures and on the perfect cell, with the atoms held. Those are the states that were stable in r²SCAN or might become so, and the hybrid hasn't tested any other charge. The valence-band top is the perfect cell's highest level, moved by r²SCAN's step from its k-point to the true top, and the gap of 3.9 eV is DD-RSH-CAM's by our DFT code. DD-RSH-CAM's share of exact exchange falls from 100% at short range to 20% at long range, which is the inverse of the crystal's electronic permittivity, and is half way between at 0.4 Å.", "The defect is neutral at every Fermi level, with no level found in the gap. No positive state was found to be stable in the gap (though the crossing (+2/0) lies only 0.25 eV inside the valence band). No negative state was found to be stable in the gap.", "Counting from the valence-band top, the study from r²SCAN's energies, in HSE06's gap of 3.0 eV, has no level in the gap.", "At a charge of 0, it has 3 Zn at 2.37 Å and 1 Mg at 2.49 Å, where Se had 3 Zn at 2.46 Å and 1 Mg at 2.58 Å."], "on_the_method": {"known_error": "This sort of defect wasn't checked systematically, but donors' levels deeper than 0.1 eV were 0.4 eV from measured ones on average, and anion vacancies' 0.2 eV."}}, "run_times": {"this_property": ["Our DFT code, r²SCAN DFPT permittivity and Born charges with their ground state (4 atoms, 196 k-points, further k-points of its own for the field's response): 22 s on 4 vCPUs (AMD EPYC).", "Our DFT code, RPA@r²SCAN dielectric matrix at one q-point with its ground state (4 atoms, 4 k-points, 818 empty bands, 150 eV screening cutoff): 8 s on 4 vCPUs (AMD EPYC).", "Our DFT code, DD-RSH-CAM single point (4 atoms, 108 k-points): 15 s on 16 vCPUs (AMD EPYC).", "Our DFT code, r²SCAN single point (4 atoms, 108 k-points): 4 s on 4 vCPUs (AMD EPYC).", "Our DFT code, HSE06 single point (4 atoms, 108 k-points): 11 s on 16 vCPUs (AMD EPYC).", "Our DFT code, r²SCAN single point with band energies (4 atoms, 196 k-points, bands at 4 k-points): 5 s on 4 vCPUs (AMD EPYC).", "Our DFT code, r²SCAN DFPT Γ-point phonons, permittivity and Born charges with their ground state (4 atoms, 196 k-points, further k-points of its own for the field's response): 27 s on 4 vCPUs (AMD EPYC).", "pydefect, finite-size charge corrections, 16 runs: 2 to 3 s each on 4 vCPUs (AMD EPYC), summing to 35 s.", "Its runs, timed or not, include those on the perfect crystal, and the semilocal search for the defect's structures."]}}